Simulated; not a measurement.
{"formula": "PbBiO2Cl", "space_group": "Cmcm", "property": "infrared spectrum", "method": {"name": "r²SCAN, from the harmonic vibrations at Γ and the Born charges", "program": "dft", "known_error": "In our tests of r²SCAN on 200 measured infrared and Raman lines of 41 crystals, half of the frequencies were within 1.6% and nine in ten within 7%, soft ones worst, but no intensity was compared with a measurement."}, "notes": ["By symmetry, the optical modes are 4Ag + 5B1g + 2B2g + 4B3g, seen in Raman spectra alone; 4B1u + 4B2u + 3B3u, seen in infrared spectra alone; and Au, seen in neither.", "Only a few kinds of bond are examined in naming a mode's motion, so it may also stretch others.", "The lines are at their harmonic, transverse frequencies. Stability away from Γ wasn't calculated. Intensities are areas, averaged over directions and for a mole of the formula as it's written. A relative one has the largest as 100, and is null where symmetry forbids the line. Brackets give the direction of the field that is absorbed. Only the main shares of the kinetic energy are given.", "The values leave out spin–orbit coupling.", "The remaining notes are on the crystal's structure and ground state.", "With spin–orbit coupling a gap in r²SCAN is usually too narrow, so it needn't be nearer the real one than the gap without."], "caution": "Some of these results are doubtful; see the notes after them.", "structure": {"cell": {"a": 5.649, "b": 12.501, "c": 5.592}, "sites": [["Pb", "4c", 0, 0.1064, 0.25], ["Bi", "4c", 0, 0.4118, 0.25], ["O", "8e", 0.2634, 0, 0], ["Cl", "4c", 0, 0.7549, 0.25]], "relaxed_in": "r²SCAN", "starting_structure": "a measured one from the Crystallography Open Database"}, "values": {"infrared_active_lines": 11, "strongest_line_cm-1": 301, "its_intensity_km_per_mol": 1073, "total_intensity_km_per_mol": 3588, "highest_polar_longitudinal_frequency_cm-1": 561, "lines": [{"frequency_cm-1": 68, "symmetry": "B1g", "relative_intensity": null, "raman_active": true, "kinetic_energy": "Pb 98%"}, {"frequency_cm-1": 71, "symmetry": "B1u (∥ c)", "relative_intensity": 0, "raman_active": false, "kinetic_energy": "Pb 51%, Bi 47%"}, {"frequency_cm-1": 72, "symmetry": "B3g", "relative_intensity": null, "raman_active": true, "kinetic_energy": "Pb 82%, Bi 18%"}, {"frequency_cm-1": 81, "symmetry": "B1g", "relative_intensity": null, "raman_active": true, "kinetic_energy": "Bi 97%"}, {"frequency_cm-1": 82, "symmetry": "B2u (∥ b)", "relative_intensity": 18, "raman_active": false, "kinetic_energy": "Cl 84%, Pb 15%"}, {"frequency_cm-1": 87, "symmetry": "B3u (∥ a)", "relative_intensity": 24, "raman_active": false, "kinetic_energy": "Cl 86%"}, {"frequency_cm-1": 90, "symmetry": "Ag", "relative_intensity": null, "raman_active": true, "kinetic_energy": "Pb 52%, Cl 31%, Bi 16%"}, {"frequency_cm-1": 95, "symmetry": "B1u (∥ c)", "relative_intensity": 25, "raman_active": false, "kinetic_energy": "Cl 89%"}, {"frequency_cm-1": 104, "symmetry": "Ag", "relative_intensity": null, "raman_active": true, "kinetic_energy": "Cl 68%, Pb 26%"}, {"frequency_cm-1": 109, "symmetry": "B1g", "relative_intensity": null, "raman_active": true, "kinetic_energy": "Cl 96%"}, {"frequency_cm-1": 110, "symmetry": "B2u (∥ b)", "relative_intensity": 0, "raman_active": false, "kinetic_energy": "Bi 52%, Pb 40%"}, {"frequency_cm-1": 122, "symmetry": "B3g", "relative_intensity": null, "raman_active": true, "kinetic_energy": "Cl 99%"}, {"frequency_cm-1": 133, "symmetry": "B3u (∥ a)", "relative_intensity": 3, "raman_active": false, "kinetic_energy": "Pb 44%, Bi 43%"}, {"frequency_cm-1": 161, "symmetry": "Ag", "relative_intensity": null, "raman_active": true, "kinetic_energy": "Bi 79%, Pb 21%"}, {"frequency_cm-1": 161, "symmetry": "B3g", "relative_intensity": null, "raman_active": true, "kinetic_energy": "Bi 82%, Pb 18%"}, {"frequency_cm-1": 208, "symmetry": "B2g", "relative_intensity": null, "raman_active": true, "kinetic_energy": "O 100%"}, {"frequency_cm-1": 226, "symmetry": "B1u (∥ c)", "relative_intensity": 26, "raman_active": false, "kinetic_energy": "O 96%"}, {"frequency_cm-1": 248, "symmetry": "B1g", "relative_intensity": null, "raman_active": true, "kinetic_energy": "O 95%"}, {"frequency_cm-1": 268, "symmetry": "Au", "relative_intensity": null, "raman_active": false, "kinetic_energy": "O 100%", "motion": "stretches Bi–O"}, {"frequency_cm-1": 296, "symmetry": "B1u (∥ c)", "relative_intensity": 90, "raman_active": false, "kinetic_energy": "O 94%", "motion": "stretches Bi–O"}, {"frequency_cm-1": 301, "symmetry": "B3u (∥ a)", "relative_intensity": 100, "raman_active": false, "kinetic_energy": "O 86%", "motion": "stretches Bi–O"}, {"frequency_cm-1": 397, "symmetry": "B2g", "relative_intensity": null, "raman_active": true, "kinetic_energy": "O 100%", "motion": "stretches Bi–O"}, {"frequency_cm-1": 414, "symmetry": "B2u (∥ b)", "relative_intensity": 34, "raman_active": false, "kinetic_energy": "O 94%"}, {"frequency_cm-1": 434, "symmetry": "B1g", "relative_intensity": null, "raman_active": true, "kinetic_energy": "O 100%", "motion": "stretches Bi–O"}, {"frequency_cm-1": 445, "symmetry": "B3g", "relative_intensity": null, "raman_active": true, "kinetic_energy": "O 99%", "motion": "stretches Bi–O"}, {"frequency_cm-1": 507, "symmetry": "Ag", "relative_intensity": null, "raman_active": true, "kinetic_energy": "O 99%", "motion": "stretches Bi–O"}, {"frequency_cm-1": 540, "symmetry": "B2u (∥ b)", "relative_intensity": 13, "raman_active": false, "kinetic_energy": "O 97%", "motion": "stretches Bi–O"}]}, "ground_state": {"method": "r²SCAN", "program": "dft", "energy_above_hull_meV_per_atom": 0, "magnetic_order": "none"}, "notes_on_the_results": {"notes": ["The second strongest line, at 296 cm⁻¹, is 90% as strong as the strongest, so a small error could make them change places.", "The Born charges, as means over directions and each element's atoms, are 3.38 for Pb, 4.03 for Bi, −2.76 for O and −1.90 for Cl. A line's dipole needn't follow from the mean Born charges, since their principal values run from 3.13 to 4.84 for Bi and from −3.23 to −2.02 for O.", "The remaining notes are on the crystal's structure and ground state.", "Without spin–orbit coupling, a wide gap in r²SCAN of an oxide of Bi is typically within about 10% of the measured edge of absorption."]}, "run_times": {"this_property": ["r²SCAN DFPT Γ-point phonons, permittivity and Born charges with their ground state (10 atoms, 96 k-points, further k-points of its own for the field's response): 35 s on 16 vCPUs (AMD EPYC)."]}}